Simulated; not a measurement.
{"formula": "Ga2SbS4", "space_group": "P4/nnc", "property": "Seebeck coefficient against doping and temperature", "of": {"carriers": "electrons"}, "method": {"name": "Boltzmann equation at a constant relaxation time, on HSE06's bands with spin–orbit coupling, as our own script fitted them to its levels and r²SCAN's", "program": "The DFT code and BoltzTraP2 26.3.1", "known_error": "In our only tests with gaps over 1 eV in r²SCAN, on three oxides and TiCoSb, whose gaps reach 2.2 eV, it fell short of all 14 measured coefficients, typically by a third. Our checks add no k-points between the lines that a note describes, so a value can occasionally be off by several times what they show, above all where many bands cross near an edge, as in a supercell."}, "notes": ["Each mass is that of one parabolic band with as many electrons and the same conductivity or Seebeck coefficient.", "The values without an axis are for grains of all orientations side by side.", "While one sign of carrier conducts, the coefficient depends on how the relaxation time changes with energy, and not on its length. The second set of values has scattering in proportion to the density of states, which in doped crystals missed measurements by more, nearly always falling short, and sometimes had the wrong sign.", "The highest power factor is sought among the dopings of 10¹⁷ to 10²¹ per cm³ that give the coefficient the carriers' own sign, and leave the Fermi level within 0.5 eV of the gap.", "Doping only moves the Fermi level in the static crystal's bands, which is crude at 10²¹ per cm³. Phonon drag and polarons are left out, and whether the crystal can be so doped or so heated isn't calculated.", "The remaining notes are on the crystal's structure and ground state.", "The gap in r²SCAN is typically 20 to 30% too narrow, by our tests.", "With spin–orbit coupling a gap in r²SCAN is usually too narrow, so it needn't be nearer the real one than the gap without."], "structure": {"origin_choice": 2, "cell": {"a": 7.486, "c": 12.097}, "sites": [["Ga", "4c", 0.25, 0.75, 0.75], ["Ga", "4d", 0.25, 0.75, 0], ["Sb", "4e", 0.25, 0.25, 0.1241], ["S", "16k", 0.0847, 0.59, 0.6258]], "relaxed_in": "r²SCAN", "starting_structure": "a guess, made by putting other elements into another crystal's structure, and relaxing or resizing it with learned potentials"}, "values": {"net_doping_per_cm3": [1e+18, 1e+19, 1e+20, 1e+21], "seebeck_coefficient_microvolt_per_K": {"300 K": [-654, -455, -259, -70], "600 K": [-708, -509, -311, -111], "900 K": [-732, -534, -335, -132]}, "seebeck_coefficient_with_scattering_by_density_of_states_microvolt_per_K": {"300 K": [-623, -426, -233, -48], "600 K": [-686, -488, -289, -90], "900 K": [-719, -520, -322, -123]}, "seebeck_coefficient_by_axis_microvolt_per_K": {"a": {"300 K": [-653, -454, -260, -80], "600 K": [-713, -514, -316, -116], "900 K": [-736, -537, -338, -134]}, "c": {"300 K": [-655, -456, -258, -58], "600 K": [-702, -503, -304, -103], "900 K": [-727, -529, -330, -128]}}, "conductivity_over_relaxation_time_1e18_per_ohm_m_s": {"300 K": [0.0096, 0.095, 0.92, 7.0], "600 K": [0.0068, 0.068, 0.66, 5.3], "900 K": [0.0051, 0.051, 0.5, 4.1]}, "conductivity_over_relaxation_time_by_axis_1e18_per_ohm_m_s": {"a": {"300 K": [0.0076, 0.076, 0.73, 5.8], "600 K": [0.0056, 0.055, 0.54, 4.5], "900 K": [0.0043, 0.043, 0.42, 3.5]}, "c": {"300 K": [0.013, 0.13, 1.3, 9.5], "600 K": [0.0092, 0.092, 0.9, 6.9], "900 K": [0.0068, 0.067, 0.66, 5.3]}}, "fermi_level_above_the_conduction_band_bottom_eV": {"300 K": [-0.14, -0.08, -0.02, 0.08], "600 K": [-0.33, -0.22, -0.09, 0.05], "900 K": [-0.54, -0.37, -0.18, 0.02]}, "conductivity_mass_in_electron_masses": {"300 K": [2.9, 3.0, 3.1, 4.0], "600 K": [4.2, 4.2, 4.3, 5.3], "900 K": [5.5, 5.5, 5.6, 6.8]}, "seebeck_mass_in_electron_masses": {"300 K": [3.5, 3.5, 3.4, 2.4], "600 K": [2.6, 2.6, 2.6, 2.0], "900 K": [2.1, 2.1, 2.1, 1.7]}, "highest_power_factor_over_relaxation_time_1e10_W_per_m_K2_s": {"300 K": 7.3, "600 K": 9.0, "900 K": 8.6}, "doping_at_that_power_factor_per_cm3": {"300 K": 3e+20, "600 K": 4e+20, "900 K": 5e+20}, "seebeck_coefficient_at_that_power_factor_microvolt_per_K": {"300 K": -179, "600 K": -191, "900 K": -197}, "gap_of_these_bands_eV": 2.8}, "ground_state": {"method": "r²SCAN", "program": "dft", "energy_above_hull_meV_per_atom": 0, "magnetic_order": "none"}, "notes_on_the_results": {"notes": ["The bands are r²SCAN's, corrected by a fit to HSE06's own levels at 34 k-points. Near the edges the fit misses a point that is left out of it by about 3 meV, on average.", "The bands have a gap of 2.80 eV, against a gap of 2.38 eV in r²SCAN with spin–orbit coupling.", "The sums count the calculated bands' states within 1.2 eV of the band edges, with BoltzTraP2's limit on the Fermi function's argument (fd._FD_XMAX) set to 60. For the second set, our script finds the mean squared velocity at each energy in bins of 0.005 meV, on up to eight randomly shifted k-meshes.", "BoltzTraP2 interpolated the bands from 161 k-points that symmetry leaves distinct, and misses further points near the edges by about 1 meV. The crystal's lattice planes lie up to 12.1 Å apart, so each k-point near a band edge was put on a line of 12 across the zone, at right angles to those planes. As a check, the sums were repeated with lines of half as many, and with a Fourier series that is smoother from one line to the next, each time with other random shifts. That changes the given tables of Seebeck coefficients and conductivities by 1% or less, with a coefficient's size taken as at least 86 μV/K and at most 500."]}, "run_times": {"this_property": ["r²SCAN+SOC single point with band energies, 6 runs (28 atoms, 18 k-points): from 13 s (bands at 12 k-points) to 1.9 min (bands at 47 k-points) on 16 vCPUs, summing to 5.0 min.", "Gaussian-process model of a hybrid's correction to the bands, 3 runs: 1 to 2 s each on 4 vCPUs (AMD EPYC), summing to 4 s.", "HSE06+SOC single point with band energies, 5 runs (28 atoms, 8 k-points, bands at 6 k-points, light settings): 2.5 to 3.6 min each on 32 vCPUs (Intel Xeon), summing to 16 min.", "r²SCAN+SOC single point with band energies, 2 runs (28 atoms, 18 k-points): 1.8 min (bands at 44 k-points) and 2.5 min (bands at 43 k-points) on 16 vCPUs (Intel Xeon).", "BoltzTraP2, band interpolation and Boltzmann transport, 3 runs (28 atoms, 21 bands): from 11 s (161 irreducible k-points) to 12 s (101 irreducible k-points) on 4 vCPUs (Intel Xeon), summing to 35 s.", "Together these used 11 vCPU-hours."]}}